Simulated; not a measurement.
{"material": "amorphous Ga₀.₉Hf₀.₁O₁.₅₅ on Ge₇Sn", "family": "amorphous insulators on silicon, germanium and other cubic channels", "design": {"channel": "Ge7Sn", "host": "Ga", "guest": "Hf", "share": 0.1, "nitrogen": 0}, "what": "one cell of amorphous Ga₀.₉Hf₀.₁O₁.₅₅", "formula": "Ga42Hf5O73", "method": "Quenched from the melt with the learned potential PET-MAD, which also gave the vibrations, and relaxed with its cell in r²SCAN (our DFT code). The gap with vibrations is from one snapshot, so its difference from the gap at rest is noisy. A gap is at Γ. It passes over one filled level for every 20 anions, and up to as many empty ones that are spread over fewer than ten atoms. The optical permittivity is from r²SCAN in VASP.", "check_against_measurements": {"summary": "This method failed its check, against internal photoemission from one group on 12 channels and photoemission from seven groups on silicon. Between channels, a change in the insulator's conduction edge over the channel's valence edge was 0.68 eV off (root mean square), where 0.5 was allowed and predicting no change gives 0.70. A change of insulator was 0.69 eV off for electrons, against 0.64, and 0.87 for holes, against 0.92. Without silica, both were about twice as far off as predicting no change. Against internal photoemission, the conduction edges of insulators other than silica lay 0.5 eV too low on silicon, on average, and 0.5 eV too high on germanium. Barriers for holes were 0.7 eV too high on average, and Al₂O₃'s and HfO₂'s on silicon 0.9 to 2.3 eV too high. Nine of the alloy channels weren't compared, SiGe among them. The channel's gap, which the barrier for electrons subtracts, is unchecked, as are the density, the permittivity and the bonds.", "properties": {}}, "caveats": ["By our own rule, a cell is partly crystallised if its cations' strongest Bragg peak is over half a perfect crystal's. Glassy ones have 0.15 to 0.4 of it, and some lie between.", "The hybrid's gaps of these glasses can miss those of real films by about 2 eV either way. Silica's is 9.9 eV against a measured 8.9 (Afanas'ev and Stesmans, 2000)."], "quench_ps": 14.7, "partly_crystallised": false, "density_g_cm3": 5.538, "optical_permittivity_zz": 3.53, "gap_ev": {"r2scan": 2.958, "hse06": 4.075, "dielectric_dependent_pbe0": 5.139, "dielectric_dependent_pbe0_with_vibrations": 4.824}, "cations": {"Ga": {"anions_around": 4.429, "median_bond_angstrom": 1.883}, "Hf": {"anions_around": 6.6, "median_bond_angstrom": 2.123}}, "largest_force_left_ev_angstrom": 0.029, "structure_from_learned_potential": {"lattice_angstrom": [[11.446, 0.0, 0.0], [0.0, 11.446, 0.0], [0.0, 0.0, 11.446]], "sites_fractional": [["O", 0.2701, 0.0691, 0.9922], ["Ga", 0.5085, 0.9018, 0.2743], ["O", 0.9814, 0.0647, 0.5404], ["O", 0.4171, 0.6147, 0.6123], ["Ga", 0.0029, 0.0897, 0.2502], ["O", 0.9449, 0.8979, 0.0387], ["Ga", 0.9499, 0.5819, 0.9753], ["O", 0.2942, 0.5147, 0.0549], ["O", 0.9427, 0.2623, 0.2086], ["Ga", 0.0778, 0.4805, 0.5294], ["O", 0.1993, 0.7337, 0.6704], ["O", 0.5019, 0.3126, 0.4614], ["O", 0.7677, 0.3722, 0.5438], ["Hf", 0.7828, 0.9416, 0.0857], ["O", 0.7883, 0.6116, 0.9488], ["O", 0.2427, 0.0963, 0.7703], ["O", 0.3228, 0.0592, 0.2606], ["O", 0.0256, 0.1036, 0.887], ["Ga", 0.4137, 0.399, 0.3585], ["Ga", 0.8008, 0.3569, 0.7044], ["O", 0.071, 0.2133, 0.6681], ["O", 0.9476, 0.5726, 0.5635], ["O", 0.6269, 0.415, 0.0193], ["O", 0.6812, 0.2489, 0.1516], ["O", 0.2928, 0.2969, 0.3683], ["Ga", 0.5452, 0.8614, 0.7501], ["Ga", 0.71, 0.7043, 0.27], ["O", 0.1594, 0.4833, 0.2722], ["Ga", 0.6384, 0.5758, 0.0178], ["Ga", 0.1486, 0.553, 0.1273], ["O", 0.9425, 0.4217, 0.747], ["Ga", 0.083, 0.9718, 0.9803], ["O", 0.4938, 0.5135, 0.8604], ["Ga", 0.8175, 0.8922, 0.6393], ["Ga", 0.1445, 0.3258, 0.3065], ["O", 0.7662, 0.0809, 0.9694], ["O", 0.417, 0.8585, 0.1456], ["Ga", 0.3711, 0.6058, 0.9362], ["O", 0.9437, 0.8277, 0.5405], ["Ga", 0.5043, 0.3499, 0.8625], ["O", 0.7937, 0.1976, 0.7337], ["O", 0.6895, 0.3949, 0.3366], ["O", 0.0354, 0.6669, 0.0809], ["Ga", 0.4554, 0.2282, 0.6096], ["O", 0.6039, 0.5743, 0.5159], ["Ga", 0.6241, 0.4057, 0.1864], ["O", 0.7353, 0.1584, 0.3917], ["Ga", 0.8686, 0.1022, 0.8461], ["O", 0.3805, 0.295, 0.9511], ["Ga", 0.7385, 0.7359, 0.8509], ["Ga", 0.3423, 0.3678, 0.0938], ["O", 0.0348, 0.9414, 0.3118], ["O", 0.4069, 0.8975, 0.6698], ["O", 0.0375, 0.3541, 0.4447], ["O", 0.4699, 0.1355, 0.7546], ["Ga", 0.259, 0.1964, 0.8976], ["Ga", 0.6469, 0.0349, 0.4677], ["O", 0.1713, 0.4394, 0.6562], ["O", 0.0133, 0.6348, 0.8356], ["O", 0.6237, 0.244, 0.8683], ["O", 0.0747, 0.1068, 0.1063], ["O", 0.737, 0.5087, 0.7284], ["Ga", 0.7326, 0.5042, 0.4504], ["Ga", 0.1642, 0.7298, 0.8319], ["O", 0.9083, 0.9809, 0.7415], ["O", 0.6115, 0.158, 0.5794], ["O", 0.6185, 0.9234, 0.1534], ["Ga", 0.6366, 0.1251, 0.7456], ["Hf", 0.5592, 0.545, 0.6919], ["O", 0.2779, 0.7435, 0.9588], ["Ga", 0.3751, 0.0094, 0.7892], ["Ga", 0.2768, 0.8029, 0.1063], ["Ga", 0.0478, 0.2048, 0.506], ["O", 0.6671, 0.575, 0.1791], ["O", 0.8006, 0.6326, 0.3867], ["O", 0.4992, 0.366, 0.6942], ["O", 0.6934, 0.8368, 0.963], ["O", 0.669, 0.9634, 0.7358], ["O", 0.8471, 0.0526, 0.212], ["O", 0.0269, 0.4549, 0.0463], ["Ga", 0.2374, 0.1092, 0.1423], ["Ga", 0.2871, 0.8325, 0.5775], ["O", 0.22, 0.6916, 0.2076], ["Ga", 0.0868, 0.349, 0.7553], ["Ga", 0.2422, 0.6309, 0.354], ["O", 0.8265, 0.7949, 0.2024], ["O", 0.1408, 0.3059, 0.8992], ["O", 0.2107, 0.2806, 0.1411], ["Hf", 0.0172, 0.2777, 0.0389], ["O", 0.1223, 0.8936, 0.8378], ["O", 0.3958, 0.5564, 0.3576], ["O", 0.5704, 0.7592, 0.3394], ["O", 0.7238, 0.9084, 0.5115], ["O", 0.1697, 0.9454, 0.5687], ["O", 0.3412, 0.7673, 0.4392], ["O", 0.4626, 0.3735, 0.2032], ["O", 0.3394, 0.1411, 0.5465], ["Ga", 0.9009, 0.5899, 0.7198], ["Ga", 0.5327, 0.8453, 0.0248], ["Ga", 0.3493, 0.1372, 0.3922], ["Ga", 0.6599, 0.2801, 0.4626], ["O", 0.5135, 0.6797, 0.0056], ["O", 0.2607, 0.582, 0.819], ["O", 0.5105, 0.0184, 0.3838], ["O", 0.1048, 0.1671, 0.3533], ["O", 0.1951, 0.58, 0.4954], ["O", 0.8285, 0.7429, 0.7216], ["O", 0.4706, 0.9161, 0.8879], ["Ga", 0.2634, 0.5817, 0.6559], ["Ga", 0.9333, 0.6944, 0.4559], ["O", 0.8702, 0.2857, 0.9573], ["O", 0.5975, 0.7113, 0.763], ["Ga", 0.7952, 0.2013, 0.2494], ["Ga", 0.04, 0.9336, 0.4687], ["Ga", 0.7183, 0.2493, 0.9954], ["Ga", 0.4764, 0.665, 0.449], ["Hf", 0.0811, 0.0306, 0.7109], ["Hf", 0.0118, 0.801, 0.1939], ["O", 0.0394, 0.7082, 0.342], ["O", 0.1503, 0.8967, 0.1128]]}, "structure_after_r2scan": {"lattice_angstrom": [[11.404, -0.0, -0.091], [-0.0, 11.355, 0.066], [-0.091, 0.066, 11.553]], "sites_fractional": [["O", 0.2594, 0.0616, 0.9967], ["Ga", 0.5047, 0.9053, 0.2684], ["O", 0.9768, 0.0651, 0.539], ["O", 0.4183, 0.621, 0.6155], ["Ga", 0.9983, 0.0912, 0.2512], ["O", 0.9417, 0.8979, 0.0377], ["Ga", 0.9541, 0.5847, 0.9764], ["O", 0.2945, 0.5099, 0.0534], ["O", 0.9386, 0.2639, 0.2077], ["Ga", 0.0784, 0.4806, 0.5332], ["O", 0.1997, 0.7347, 0.6709], ["O", 0.5076, 0.3128, 0.4571], ["O", 0.769, 0.3744, 0.5466], ["Hf", 0.7802, 0.945, 0.0824], ["O", 0.7931, 0.6174, 0.952], ["O", 0.2428, 0.0965, 0.7721], ["O", 0.315, 0.0459, 0.2652], ["O", 0.027, 0.1003, 0.8856], ["Ga", 0.4164, 0.3977, 0.3537], ["Ga", 0.8011, 0.358, 0.7071], ["O", 0.0703, 0.2121, 0.6681], ["O", 0.9484, 0.5736, 0.5659], ["O", 0.6453, 0.4221, 0.026], ["O", 0.676, 0.2464, 0.1492], ["O", 0.3007, 0.288, 0.3631], ["Ga", 0.5452, 0.861, 0.7511], ["Ga", 0.7066, 0.7109, 0.273], ["O", 0.165, 0.4794, 0.2732], ["Ga", 0.6453, 0.5832, 0.0226], ["Ga", 0.153, 0.5519, 0.1295], ["O", 0.9443, 0.4218, 0.7478], ["Ga", 0.083, 0.9689, 0.9799], ["O", 0.4908, 0.5049, 0.8594], ["Ga", 0.8178, 0.8926, 0.638], ["Ga", 0.1495, 0.3221, 0.3095], ["O", 0.7624, 0.0831, 0.9661], ["O", 0.4148, 0.8596, 0.1402], ["Ga", 0.3722, 0.6016, 0.9367], ["O", 0.9432, 0.8286, 0.5396], ["Ga", 0.4909, 0.34, 0.8484], ["O", 0.7957, 0.1976, 0.7333], ["O", 0.6951, 0.3971, 0.3366], ["O", 0.0376, 0.6683, 0.0842], ["Ga", 0.458, 0.2295, 0.601], ["O", 0.6031, 0.5745, 0.519], ["Ga", 0.6275, 0.4084, 0.1876], ["O", 0.7379, 0.1578, 0.3911], ["Ga", 0.869, 0.1031, 0.8488], ["O", 0.38, 0.2853, 0.9518], ["Ga", 0.7416, 0.7397, 0.8511], ["Ga", 0.3433, 0.3615, 0.0917], ["O", 0.0312, 0.9412, 0.3127], ["O", 0.4089, 0.899, 0.6653], ["O", 0.0436, 0.3552, 0.446], ["O", 0.4729, 0.142, 0.7521], ["Ga", 0.2529, 0.1898, 0.9023], ["Ga", 0.6476, 0.0364, 0.4668], ["O", 0.1735, 0.4377, 0.6589], ["O", 0.0146, 0.6358, 0.8366], ["O", 0.6271, 0.2557, 0.8619], ["O", 0.0683, 0.1063, 0.109], ["O", 0.7381, 0.51, 0.7299], ["Ga", 0.7318, 0.507, 0.4529], ["Ga", 0.1653, 0.7283, 0.8313], ["O", 0.9067, 0.9823, 0.7409], ["O", 0.6148, 0.1578, 0.5781], ["O", 0.6168, 0.923, 0.1509], ["Ga", 0.6398, 0.1273, 0.7452], ["Hf", 0.5592, 0.5458, 0.6949], ["O", 0.2748, 0.7391, 0.9614], ["Ga", 0.3781, 0.0132, 0.7783], ["Ga", 0.2739, 0.8, 0.1059], ["Ga", 0.0453, 0.2051, 0.5068], ["O", 0.6631, 0.5828, 0.1832], ["O", 0.7974, 0.638, 0.3903], ["O", 0.4907, 0.3682, 0.6858], ["O", 0.6907, 0.8375, 0.9617], ["O", 0.6685, 0.9642, 0.7354], ["O", 0.8426, 0.052, 0.2112], ["O", 0.0301, 0.4556, 0.0487], ["Ga", 0.2312, 0.0998, 0.146], ["Ga", 0.2863, 0.8325, 0.5766], ["O", 0.2252, 0.6876, 0.2095], ["Ga", 0.0877, 0.3467, 0.7567], ["Ga", 0.2426, 0.6289, 0.3565], ["O", 0.8248, 0.7969, 0.2032], ["O", 0.1388, 0.3041, 0.9016], ["O", 0.2123, 0.2749, 0.1418], ["Hf", 0.0171, 0.2789, 0.0421], ["O", 0.1208, 0.8914, 0.8383], ["O", 0.3962, 0.5553, 0.3634], ["O", 0.5668, 0.7646, 0.3409], ["O", 0.72, 0.9067, 0.5128], ["O", 0.1682, 0.9469, 0.5707], ["O", 0.339, 0.7685, 0.44], ["O", 0.4651, 0.3764, 0.2003], ["O", 0.3457, 0.1344, 0.5428], ["Ga", 0.9017, 0.5905, 0.7206], ["Ga", 0.5294, 0.8462, 0.0214], ["Ga", 0.3595, 0.1273, 0.3898], ["Ga", 0.666, 0.2807, 0.4622], ["O", 0.5135, 0.6788, 0.0016], ["O", 0.2627, 0.5815, 0.8182], ["O", 0.5118, 0.0249, 0.3767], ["O", 0.1008, 0.1665, 0.3554], ["O", 0.1948, 0.5812, 0.4977], ["O", 0.8291, 0.7444, 0.7223], ["O", 0.468, 0.9177, 0.8834], ["Ga", 0.2652, 0.5822, 0.6571], ["Ga", 0.9344, 0.6949, 0.456], ["O", 0.8713, 0.2851, 0.9563], ["O", 0.5986, 0.7104, 0.7661], ["Ga", 0.7913, 0.2016, 0.2475], ["Ga", 0.0389, 0.936, 0.4684], ["Ga", 0.7165, 0.2625, 0.9943], ["Ga", 0.4763, 0.6675, 0.4516], ["Hf", 0.0791, 0.0282, 0.7115], ["Hf", 0.0081, 0.801, 0.1957], ["O", 0.039, 0.7049, 0.3418], ["O", 0.1481, 0.8958, 0.1163]]}, "run_times": ["r²SCAN and HSE06 on the channel's crystal in our DFT code (8 atoms): 55 s on 16 vCPUs (Intel Xeon).", "melt, quench and vibrations of the glass with PET-MAD, 6 runs (120 atoms): 2,593 to 2,874 s each on 4 vCPUs (AMD EPYC).", "r²SCAN relaxation of the glass in our DFT code, 6 runs (120 atoms): 208 to 909 s each on 16 vCPUs (AMD EPYC, Intel Xeon).", "levels of the glass in our DFT code, once with HSE06 and twice with dielectric-dependent PBE0, 6 runs (120 atoms): 415 to 1,217 s each on 16 vCPUs (AMD EPYC, Intel Xeon).", "melt and quench of the insulator on the channel with PET-MAD, 10 runs (257 atoms): 720 to 2,070 s each on 16 vCPUs (AMD EPYC, Intel Xeon).", "r²SCAN relaxation of the stack in our DFT code, 10 runs (257 atoms): 458 to 1,048 s each on 16 vCPUs (AMD EPYC, Intel Xeon)."]}